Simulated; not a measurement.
{"formula": "MgZnSi2P4", "space_group": "I-4", "property": "thermal expansion", "method": {"name": "the quasi-harmonic approximation to first order (Grüneisen's relation), by finite displacements in r²SCAN", "program": "The DFT code for the forces and stresses, with our own scripts for the phonons and their sums", "known_error": "In our test of r²SCAN on 31 insulators without moments, mostly simple and all bonded in three dimensions, the mean coefficient near 300 K was typically 9% from the measured one, and nine in ten were within 20%, while the seven whose axes were compared, all uniaxial, were typically 1 × 10⁻⁶/K off along an axis and 4 at worst, which a crystal that expands more may exceed."}, "notes": ["The phonons are frozen waves at 4 special wavevectors, in supercells of up to 32 atoms, with the crystal pulled and pushed by up to 0.8%.", "The modes and the stiffness are kept as at 0 K, so above 300 K a real crystal's coefficient usually rises further than these do.", "The full quasi-harmonic approximation, which lets the crystal soften as it swells and here, as a simplification, takes each frequency as a straight line in the strain, tends to overshoot in insulators.", "The listed modes are at the volume of 0 K, and their Grüneisen parameters are for pressure from all sides. A single mode's is less sure than a group's, above all at a low frequency.", "Left out are defects, melting and other changes of phase, and any anharmonicity beyond the modes' shift with strain.", "A mean coefficient is over the directions, and at one temperature unless a range is named. The bulk moduli are Reuss's bound. Those at 0 and 300 K are the static lattice's at those temperatures' volumes, so they have only the softening that comes from swelling. The modes are grouped by frequency, and their Grüneisen parameters are weighted by heat capacity. Those, the thermal pressures and any compliances are at the volume of 0 K with zero-point motion, and the mean coefficient is the thermal pressure over three times the modulus there.", "Wavevectors q are in the reciprocal axes of the conventional cell.", "The remaining notes are on the crystal's structure and ground state.", "The gap in r²SCAN is typically 20 to 30% too narrow, by our tests."], "structure": {"cell": {"a": 5.525, "c": 10.435}, "sites": [["Mg", "2a", 0, 0, 0], ["Zn", "2c", 0, 0.5, 0.25], ["Si", "2b", 0, 0, 0.5], ["Si", "2d", 0, 0.5, 0.75], ["P", "8g", 0.2201, 0.2413, 0.6289]], "relaxed_in": "r²SCAN", "starting_structure": "a calculated one from the Open Quantum Materials Database"}, "values": {"mean_linear_expansion_at_300_K_1e-6_per_K": 4.8, "expansion_by_axis_at_300_K_1e-6_per_K": {"a": 7.1, "b": 7.1, "c": 0.3}, "thermal_pressure_by_axis_at_300_K_MPa_per_K": {"a": 1.4, "b": 1.4, "c": 0.97}, "compliances_at_0_K_per_TPa": {"S11 + S12": 8.72, "S13": -4.86, "S33": 13.9}, "mean_linear_expansion_by_temperature_1e-6_per_K": {"100 K": 0.9, "200 K": 3.5, "300 K": 4.8, "400 K": 5.4, "500 K": 5.8, "700 K": 6.1, "1000 K": 6.2, "1300 K": 6.3}, "mean_linear_expansion_from_300_to_1000_K_1e-6_per_K": 5.9, "fully_quasi_harmonic_expansion_at_300_K_1e-6_per_K": 4.9, "mean_gruneisen_parameter_at_300_K": 0.7, "mean_frequency_by_third_of_the_modes_cm-1": {"lowest": 127, "middle": 293, "highest": 450}, "gruneisen_parameter_by_third_of_the_modes": {"lowest": -0.1, "middle": 1.1, "highest": 1.3}, "part_of_mean_expansion_by_third_of_the_modes_1e-6_per_K": {"lowest": -0.2, "middle": 2.6, "highest": 2.4}, "thermal_pressure_at_300_K_MPa_per_K": 1.2, "zero_point_swelling_percent_of_volume": 0.54, "volume_at_300_K_Å3_per_atom": 20.05, "density_at_300_K_g_per_cm3": 2.79, "static_bulk_modulus_GPa": 86, "bulk_modulus_at_0_K_GPa": 84, "bulk_modulus_at_300_K_GPa": 83, "heat_capacity_at_constant_pressure_at_300_K_J_per_K_mol_atoms": 20.9, "specific_heat_at_300_K_J_per_g_K": 0.619, "calculated_wavevectors": [{"at": "q = (1/4, 0, 1/4)", "percent_of_zone": 25.0, "modes_as_cm-1_and_gruneisen_parameter": [[59, -0.2], [71, 0.1], [102, 0.5], [118, -0.5], [131, 0.2], [140, 0.5], [169, -0.1], [188, 0.1], [197, 0.1], [250, 1.19], [263, 1.13], [296, 0.99], [312, 0.98], [327, 1.3], [350, 1.43], [361, 1.34], [380, 1.33], [392, 1.23], [440, 1.33], [457, 1.34], [459, 1.39], [474, 1.36], [483, 1.26], [505, 1.1]]}, {"at": "q = (1/4, 0, 3/4)", "percent_of_zone": 25.0, "modes_as_cm-1_and_gruneisen_parameter": [[83, -0.2], [98, 0.1], [105, 0.2], [119, -0.7], [134, -0.2], [151, -0.4], [167, -0.1], [176, -0.02], [198, 0.71], [252, 1.2], [259, 1.3], [268, 1.13], [306, 1.18], [331, 1.43], [349, 1.29], [358, 1.43], [385, 1.33], [397, 1.28], [449, 1.27], [465, 1.39], [469, 1.27], [476, 1.29], [489, 1.08], [493, 1.2]]}, {"at": "q = (1/2, 1/4, 1/4)", "percent_of_zone": 25.0, "modes_as_cm-1_and_gruneisen_parameter": [[90, -0.6], [97, -0.2], [102, 0.2], [119, -0.4], [135, -0.1], [140, -0.2], [164, 0.1], [183, 0.2], [222, 1.05], [239, 1.17], [260, 1.25], [289, 0.78], [307, 1.02], [330, 1.32], [348, 1.27], [355, 1.39], [381, 1.34], [398, 1.34], [442, 1.29], [461, 1.34], [468, 1.29], [477, 1.37], [482, 1.25], [490, 1.14]]}, {"at": "q = (1/4, 1/2, 1/4)", "percent_of_zone": 25.0, "modes_as_cm-1_and_gruneisen_parameter": [[90, -0.7], [99, -0.1], [101, -0.1], [111, -0.3], [139, -0.1], [144, 0.1], [159, -0.1], [187, 0.17], [219, 1.12], [249, 1.12], [257, 1.24], [288, 0.95], [302, 0.9], [328, 1.33], [344, 1.34], [367, 1.35], [376, 1.34], [397, 1.31], [442, 1.31], [461, 1.29], [468, 1.35], [477, 1.36], [483, 1.25], [491, 1.13]]}]}, "ground_state": {"method": "r²SCAN", "program": "dft", "energy_above_hull_meV_per_atom": 16, "magnetic_order": "none"}, "notes_on_the_results": {"notes": ["As a check, a set that samples the zone more coarsely (3 special wavevectors, in supercells of up to 32 atoms) gives a mean coefficient of 4.8 × 10⁻⁶/K and a mean Grüneisen parameter of 0.70, both at 300 K. Along an axis the two sets' coefficients differ by up to 0.8 × 10⁻⁶/K. Both sets were chosen by the learned potentials PET-OMAD and PET-MAD, which give 1.9 and 5.5 × 10⁻⁶/K for the mean coefficient at 300 K, on structures that the potentials relaxed and DFT didn't.", "In the coarser set of wavevectors, the Grüneisen parameters of the groups of modes differ by up to 0.02, and their mean frequencies by up to 1%.", "Modes with a negative Grüneisen parameter cancel 9% of what the rest adds to the mean coefficient. In the coarser set that share is 10%.", "In DFT the crystal has no imaginary mode at the wavevectors that were calculated for these numbers, near the volume that zero-point motion gives it. It is stable throughout the zone in the learned potentials PET-OMAD, PET-MAD and PET-OMat, on structures that the potentials relaxed and DFT didn't.", "A separate calculation of its harmonic spectrum, by frozen waves, found no imaginary mode at its own wavevectors."]}, "run_times": {"this_property": ["The learned potential PET-OMAD, relaxation, and quasi-harmonic phonons in supercells (8-atom unit cell): 92 s on 4 vCPUs (Intel Xeon).", "The learned potential PET-MAD, relaxation, and quasi-harmonic phonons in supercells (8-atom unit cell): 2.1 min on 4 vCPUs (Intel Xeon).", "The learned potential PET-OMat, relaxation, and quasi-harmonic phonons in supercells (8-atom unit cell): 91 s on 4 vCPUs (Intel Xeon).", "r²SCAN single point (8 atoms, 128 k-points): 11 s on 4 vCPUs (AMD EPYC).", "r²SCAN single point, 15 runs (8 atoms, 128 k-points): 11 to 22 s each on 4 vCPUs (Intel Xeon), summing to 4.2 min.", "r²SCAN single point, 484 runs (32 atoms): from 10 s (32 k-points) to 64 s (48 k-points) on 16 vCPUs, summing to 2.9 h.", "Together these used 47 vCPU-hours."]}}